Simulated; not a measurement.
{"formula": "Gd2Ti2O7", "space_group": "Cmc2_1", "property": "magnetic ground state among collinear orders", "method": {"name": "r²SCAN", "program": "dft", "known_error": "On compounds whose moments are Gd's in our tests, it told rightly whether a magnet has a net moment or is an antiferromagnet in 74 of 88, and gave a net moment to 14 of the 68 antiferromagnets. Its competing phases and elements may have used one too. Put on one zero, their energies agreed within 0.13 meV per atom in nine of ten, but about one magnetic run in fifty ended in another state."}, "notes": ["The moments are spins alone, and a site's is that within a sphere whose radius is about 0.4 of its atom's shortest bond.", "A label such as Gd1 counts that element's sites, in the structure's order.", "In a wide-gap oxide of Ti, V, Nb, Ta, Mo or W, the gap in r²SCAN is typically 0 to 15% below the measured edge of absorption, by our tests."], "caution": "Some of these results are doubtful; see the notes after them.", "values": {"magnetic_order": "ferrimagnetic", "kind_of_order_is_decided_in_this_method": false, "net_moment_μB_per_formula_unit": 7.0, "magnetisation_T": 0.62, "site_moments_μB": {"Gd1": [6.86, -6.86], "Gd2": 6.88}, "list_of_orders": [{"order": "spins opposed in all of the Gd1–Gd1 pairs at 3.69 Å, all at 3.75 Å, none of the Gd1–Gd2 pairs at 4.66 Å and none of the Gd1–Gd1 pairs at 5.26 Å", "energy_meV_per_magnetic_atom": -0.7}, {"order": "spins opposed in all of the Gd1–Gd1 pairs at 3.69 Å, all at 3.75 Å, all of the Gd1–Gd2 pairs at 4.66 Å and none of the Gd1–Gd1 pairs at 5.26 Å", "energy_meV_per_magnetic_atom": -0.6}, {"order": "spins opposed in half of the Gd1–Gd1 pairs at 3.69 Å, all at 3.75 Å, none of the Gd1–Gd2 pairs at 4.66 Å and half of the Gd1–Gd1 pairs at 5.26 Å", "energy_meV_per_magnetic_atom": -0.6}, {"order": "spins opposed in none of the Gd1–Gd1 pairs at 3.69 Å, all at 3.75 Å, none of the Gd1–Gd2 pairs at 4.66 Å and all of the Gd1–Gd1 pairs at 5.26 Å", "energy_meV_per_magnetic_atom": -0.5}, {"order": "the ground state's order (spins opposed in all of the Gd1–Gd1 pairs at 3.69 Å, none at 3.75 Å, half of the Gd1–Gd2 pairs at 4.66 Å and all of the Gd1–Gd1 pairs at 5.26 Å)", "energy_meV_per_magnetic_atom": -0.1}, {"order": "parallel spins", "energy_meV_per_magnetic_atom": 0}]}, "structure": {"cell": {"a": 3.755, "b": 25.129, "c": 5.617}, "sites": [["Gd", "4a", 0, 0.0476, 0], ["Gd", "4a", 0, 0.2049, 0.4392], ["Ti", "4a", 0, 0.3374, 0.495], ["Ti", "4a", 0, 0.4346, 0.0245], ["O", "4a", 0, 0.0474, 0.5781], ["O", "4a", 0, 0.149, 0.0568], ["O", "4a", 0, 0.2776, 0.7018], ["O", "4a", 0, 0.2983, 0.2292], ["O", "4a", 0, 0.3731, 0.8814], ["O", "4a", 0, 0.4107, 0.3606], ["O", "4a", 0, 0.4814, 0.7585]], "relaxed_in": "r²SCAN", "starting_structure": "a guess, made by putting other elements into another crystal's structure, and relaxing or resizing it with learned potentials"}, "ground_state": {"method": "r²SCAN", "program": "dft", "energy_above_hull_meV_per_atom": 30}, "notes_on_the_results": {"notes": ["By their coarse meshes of k-points, the list's energies can be several meV off.", "The lowest orders that were compared lie within 1 meV per magnetic atom of each other, so in this method the crystal would order only below about 10 K, if at all, unless other pairs of spins couple more strongly.", "The crystal lies 30 meV per atom above another structure of this formula, one from the Materials Project in space group Fd-3m.", "The magnetic order is undecided, since the lowest states are too close to rank with confidence. One of them has opposed spins and no net moment, and the values are for another. Spins are opposed in all of the Gd1–Gd1 pairs at 3.69 Å and in none at 3.75 Å. The pairs that O bridges at over 140° are Gd–O–Gd at 5.26 Å (161°), all opposed.", "No state is clearly lower than this one, of those found from 16 collinear starts. The list's distances and energies, per Gd, are from rougher runs with fewer k-points, on the structure relaxed from parallel spins. With the full k-points, and relaxed only where that promised a gain, this state lies 0.1 meV per Gd below parallel spins. Relaxing this order promised next to no gain, so its structure is the one to which the parallel start relaxed. The gap depends on the order: in r²SCAN and on the same k-points, another state, with opposed spins and no net moment, has a gap that is 0.11 eV wider. The list leaves out further states, from −0.4 up."]}}